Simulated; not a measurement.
{"formula": "V5Ga3", "space_group": "I4/mcm", "property": "magnetic moments under pressure", "method": {"name": "r²SCAN, from cells of slightly less and more volume with the shape and atoms relaxed, at 0 K", "program": "dft", "known_error": "In our tests of r²SCAN on three strongly magnetic metals, the net moment's fall with pressure was within 12% of the measured one in two of them, but three times too small in YFe₂, and in 29 crystals whose d ln m/d ln V was 1 or more, another meta-GGA found no magnetic order in half, and typically differed by a factor of two in the rest."}, "notes": ["r²SCAN can give V, Cr or Mn moments that are too large, or that the real metal lacks, and may then make it far too soft. In one test, on ten metals in which a third or more of the atoms were of those elements and had at least 1 μB, three bulk moduli were 24 to 43% below the measured ones, and the rest within 18%.", "The remaining notes are on the crystal's structure and ground state.", "r²SCAN can give a metal moments that are too large, or that the real one lacks, and can choose the wrong order."], "values": {"log_moment_slope_with_log_volume": 3.57, "hydrostatic_bulk_modulus_GPa": 131}, "structure": {"cell": {"a": 9.737, "c": 4.762}, "sites": [["V", "4b", 0, 0.5, 0.25], ["V", "16k", 0.0747, 0.2272, 0], ["Ga", "4a", 0, 0, 0.25], ["Ga", "8h", 0.1669, 0.6669, 0]], "relaxed_in": "r²SCAN", "starting_structure": "a calculated one from the Alexandria database"}, "ground_state": {"method": "r²SCAN", "program": "dft", "energy_above_hull_meV_per_atom": 9, "magnetic_order": "antiferromagnetic"}, "notes_on_the_results": {"notes": ["With 2% less and more volume (steps of 0.02 in ln V), and the shape and atoms relaxed, in the same magnetic order, the pressure changes by +2.76 and −2.49 GPa, which is a bulk modulus of 131 GPa. Each 1% of volume changes a by 0.32% and c by 0.36%.", "The integral of the spin density's size, which is 0.86 μB per atom, changes by −7.21% when squeezed and by +7.05% when stretched, so d ln m/d ln V is 3.57.", "The remaining notes are on the crystal's structure and ground state.", "The crystal's relaxation began in space group C2/m with 16 atoms in the primitive cell, and ended within 0.03 Å of the higher symmetry of space group I4/mcm."]}, "run_times": {"this_property": ["r²SCAN relaxation in a fixed cell, 7 runs (16 atoms, 375 k-points, spin-polarised): from 1.8 min (2 steps) to 14 min (5 steps) on 16 vCPUs, summing to 53 min."]}}